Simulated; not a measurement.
{"formula": "Li4Y3UTe8", "space_group": "R-3m", "property": "a calculation that gave no result", "of": {"calculation": "an absorption spectrum", "settings": {"gap": "HSE06", "wavelength": 589, "thickness": 500}}, "method": {"name": "an absorption spectrum, for the crystal as relaxed in r²SCAN+rVV10", "program": "dft"}, "notes": ["The remaining notes are on the crystal's structure and ground state.", "A partly filled 5f shell has several states in r²SCAN, and a calculation can end in one that is up to 0.1 eV per atom above the lowest, with another gap and another ranking of the magnetic orders.", "The ground state's moments on uranium are the spins alone, without the orbital moments that spin–orbit coupling brings. The real moments on uranium, and their order, may be quite different, or they may vanish.", "The ground state's band edges weren't searched for again with spin–orbit coupling, so its gap with that may be too wide. The ground state's two gaps alone don't show whether spin–orbit coupling has inverted the bands.", "With spin–orbit coupling a gap in r²SCAN+rVV10 is usually too narrow, unless the bands are inverted, so it needn't be nearer the real one than the gap without.", "r²SCAN+rVV10 can choose the wrong magnetic order, or give one to a crystal that really has none."], "caution": "The crystal's structure or ground state is in some doubt; see the notes after the results.", "structure": {"cell": {"a": 8.699, "c": 21.082}, "sites": [["Li", "3a", 0, 0, 0], ["Li", "9e", 0.5, 0, 0], ["Y", "9d", 0.5, 0, 0.5], ["U", "3b", 0, 0, 0.5], ["Te", "6c", 0, 0, 0.2515], ["Te", "18h", 0.1637, 0.8363, 0.0806]], "relaxed_in": "r²SCAN+rVV10", "starting_structure": "a calculated one from the Alexandria database"}, "ground_state": {"method": "r²SCAN+rVV10", "program": "dft", "energy_above_hull_meV_per_atom": 9, "magnetic_order": "antiferromagnetic", "kind_of_order_is_decided_in_this_method": false}, "notes_on_the_results": {"notes": ["It was stopped before it finished.", "The remaining notes are on the crystal's structure and ground state.", "In r²SCAN+rVV10, a gap as narrow as this crystal's is often half the real one, or less."]}, "run_times": {"this_calculation": ["r²SCAN+rVV10 single point with independent-particle optics, with its SCF unconverged (32 atoms, 256 k-points, 216 empty bands, spin-polarised): 48 min on 32 vCPUs (Intel Xeon).", "r²SCAN+rVV10 single point with independent-particle optics, unfinished (32 atoms, 256 k-points, 216 empty bands, spin-polarised): 5.0 h on 32 vCPUs (Intel Xeon).", "Together these used 186 vCPU-hours."]}}